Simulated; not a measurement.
{"material": "monolayer SnS₂ on ZrC(100)", "family": "contacts to monolayer semiconductors", "design": {"channel": "SnS2", "contact": "ZrC", "face": null}, "system": "monolayer SnS₂ on ZrC(100)", "channel": "SnS₂", "contact": "ZrC", "contact_structure": "rock salt", "contact_face": "(100)", "method": "One unstrained sheet on a slab of the contact, relaxed in r²SCAN+rVV10 by our DFT code, with 0.1 eV of Gaussian smearing, from a structure that the learned potential PET-MAD had chosen and relaxed. The Fermi level and the electrostatic potential are from r²SCAN+rVV10 single points in our DFT code. The work of separation is from r²SCAN+rVV10 single points on the whole and its two parts, in our DFT code. The free sheet's HSE06 band edges, from our DFT code, with corrections for spin–orbit coupling and the k-mesh from r²SCAN+rVV10 in VASP 6.6.1 (our patched build), are placed by the electrostatic potential at the sheet's innermost atoms. The values are the cells' weighted mean. The sheet can shift the work function even of this contact's underside, so that is taken from a single point on each bare slab, with the contact's atoms left in place, in r²SCAN+rVV10 in our DFT code. The change in the vacuum level is counted from that bare underside too, so it includes any change that the sheet makes by moving the contact's top atoms.", "check_against_measurements": {"summary": "Against published spectra of 18 monolayers on clean conductors (such as those of Bruix et al.), hole barriers were 0.20 eV off (root mean square, and 0.64 at worst), and the change from one channel to another 0.13 eV off, while three monolayer transistors' electron barriers (Xing et al. and Liu et al.) were 0.16 to 0.63 eV under the calculated ones. The change from one contact to another is much less sure: in those spectra it was 0.23 eV off, no better than predicting no change (0.20), and in devices, mostly of thicker flakes that were calculated as one sheet, it was 0.34 eV off against 0.42, a gain that rests on one laboratory's series, with only 5 of 14 large calculated changes measured at half their size or more. One more measured contact gave no result, as its relaxation didn't settle. A later comparison, with one spectrum each of MoSSe, WSSe, PtTe₂, phosphorene, arsenene and PbI₂ (such as that of Sakano et al.), was worse: their hole barriers were 0.38 eV off (0.73 for phosphorene), and a change of channel 0.41 eV, against 0.73 for predicting none. Beyond those, only the dichalcogenides of Mo and W, PtSe₂, InSe and GaSe were compared. The other properties, the metallic compounds and most of the other contacts weren't.", "properties": {"electron barrier": {"bar": "missed, with an error of 0.23 eV in a change of contact in spectra, against 0.20 for predicting no change, though it met the bar in devices and, over all the spectra, for a change of channel", "least_change_taken_as_resolved": "0.45 eV"}, "hole barrier": {"bar": "missed, with an error of 0.23 eV in a change of contact in spectra, against 0.20 for predicting no change, though it met the bar in devices and, over all the spectra, for a change of channel", "least_change_taken_as_resolved": "0.45 eV"}}, "failed": {"a barrier's change between two contacts, against spectra": "an error in a change of 0.23 eV, against a bar of 0.40 and 0.20 for predicting no change, though it beat that against devices"}}, "limits": "This is an ideal, clean and static contact to an undoped sheet, unlike a metal that is evaporated straight onto one. The free sheet's edges are moved rigidly, which leaves out the contact's screening of the gap and the mixing of their states. Barriers read from transistors can be far lower. Only pure Fe, Co and Ni have spin, and no charge density wave is looked for, though a contact's free top layer can relax into one. A thin slab's work function and the change in its vacuum level swing with its thickness, and the sheet can settle differently on each slab. Here the two slabs' changes are 0.09 eV apart (2.3% of the work function).", "caution": "Some of these results are doubtful; see the notes after them.", "definitions": "The electron barrier is the sheet's conduction edge less the Fermi level, and the hole barrier the Fermi level less its valence edge. The spacing is between the two facing planes of atoms. The work of separation parts the two without letting either relax.", "free_sheet": {"structure": "1T", "lattice_A": [3.655, 3.655], "ionisation_energy_eV": 7.399, "electron_affinity_eV": 4.935}, "values": {"electron_barrier_eV": 0.206, "hole_barrier_eV": 2.258, "work_function_of_slab_underside_eV": 3.954, "vacuum_level_change_on_adding_sheet_eV": 1.17, "rigid_work_of_separation_J_per_m2": 1.027, "spacing_between_outer_planes_A": 2.731}, "cells": [{"contact_thickness": "4 planes", "contact_strains": [0.0074, -0.0307], "area_A2": 161.99, "weight": 0.5, "values": {"electron_barrier_eV": 0.179, "hole_barrier_eV": 2.284, "work_function_of_slab_underside_eV": 3.882, "vacuum_level_change_on_adding_sheet_eV": 1.215, "rigid_work_of_separation_J_per_m2": 1.04, "spacing_between_outer_planes_A": 2.731}, "largest_force_eV_per_A": 0.02, "structure_from_learned_potential": {"cell_A": [[-1.828, 9.496, 0.0], [-16.448, -3.165, 0.0], [0.0, 0.0, 27.1]], "symbols": ["Sn", "S", "S", "Sn", "S", "S", "Sn", "S", "S", "Sn", "S", "S", "Sn", "S", "S", "Sn", "S", "S", "Sn", "S", "S", "Sn", "S", "S", "Sn", "S", "S", "Sn", "S", "S", "Sn", "S", "S", "Sn", "S", "S", "Sn", "S", "S", "Sn", "S", "S", "Zr", "Zr", "Zr", "Zr", "Zr", "Zr", "Zr", "Zr", "Zr", "Zr", "Zr", "Zr", "Zr", "Zr", "Zr", "C", "C", "C", "C", "C", "C", "C", "C", "C", "C", "C", "C", "C", "C", "C", "Zr", "Zr", "Zr", "Zr", "Zr", "Zr", "Zr", "Zr", "Zr", "Zr", "Zr", "Zr", "Zr", "Zr", "Zr", "C", "C", "C", "C", "C", "C", "C", "C", "C", "C", "C", "C", "C", "C", "C", "Zr", "Zr", "Zr", "Zr", "Zr", "Zr", "Zr", "Zr", "Zr", "Zr", "Zr", "Zr", "Zr", "Zr", "Zr", "C", "C", "C", "C", "C", "C", "C", "C", "C", "C", "C", "C", "C", "C", "C", "Zr", "Zr", "Zr", "Zr", "Zr", "Zr", "Zr", "Zr", "Zr", "Zr", "Zr", "Zr", "Zr", "Zr", "Zr", "C", "C", "C", "C", "C", "C", "C", "C", "C", "C", "C", "C", "C", "C", "C"], "positions_A": [[-27.741, 3.451, 18.426], [-27.723, 5.57, 19.865], [-25.83, 4.633, 16.895], [-29.579, 6.562, 18.413], [-29.594, 8.697, 19.848], [-27.841, 7.685, 16.887], [-24.087, 3.539, 18.433], [-24.131, 5.613, 19.959], [-22.161, 4.666, 17.028], [-25.91, 6.677, 18.427], [-26.01, 8.792, 19.875], [-24.126, 7.807, 16.984], [-27.784, 9.808, 18.373], [-27.757, 11.918, 19.853], [-25.94, 10.959, 16.915], [-20.42, 3.468, 18.551], [-20.417, 5.525, 20.1], [-18.536, 4.47, 17.07], [-22.235, 6.656, 18.637], [-22.346, 8.793, 20.032], [-20.444, 7.667, 17.158], [-24.12, 9.853, 18.472], [-24.154, 11.951, 19.941], [-22.287, 10.896, 17.02], [-16.772, 3.372, 18.544], [-16.686, 5.449, 20.052], [-14.921, 4.371, 16.953], [-18.573, 6.56, 18.688], [-18.572, 8.692, 20.093], [-16.793, 7.506, 17.076], [-20.436, 9.751, 18.623], [-20.434, 11.87, 20.031], [-18.667, 10.678, 17.042], [-13.146, 3.372, 18.434], [-13.066, 5.486, 19.903], [-11.315, 4.495, 16.893], [-14.932, 6.53, 18.537], [-14.884, 8.659, 19.949], [-13.083, 7.602, 16.913], [-16.789, 9.674, 18.548], [-16.754, 11.814, 19.954], [-15.063, 10.67, 16.944], [-14.387, 3.815, 14.081], [-11.089, 4.434, 14.086], [-7.795, 5.047, 14.089], [-4.507, 5.679, 14.066], [-1.226, 6.337, 14.046], [-13.753, 0.656, 14.082], [-10.459, 1.274, 14.078], [-7.172, 1.887, 14.065], [-3.888, 2.522, 14.036], [-0.6, 3.18, 14.066], [-13.162, -2.518, 14.036], [-9.882, -1.898, 14.059], [-6.594, -1.285, 14.077], [-3.296, -0.654, 14.071], [0.001, 0.005, 14.043], [-15.106, -1.232, 14.008], [-11.819, -0.606, 14.007], [-8.52, -0.01, 14.007], [-5.22, 0.598, 14.007], [-1.936, 1.261, 14.011], [-16.342, 5.087, 14.007], [-13.044, 5.704, 14.007], [-9.757, 6.309, 14.016], [-6.473, 6.93, 14.014], [-3.191, 7.588, 14.008], [-15.701, 1.927, 14.009], [-12.418, 2.553, 14.019], [-9.13, 3.163, 14.014], [-5.84, 3.777, 14.006], [-2.54, 4.43, 14.005], [-16.327, 5.065, 11.721], [-13.037, 5.698, 11.721], [-9.747, 6.331, 11.721], [-6.458, 6.964, 11.721], [-3.168, 7.597, 11.721], [-15.717, 1.899, 11.721], [-12.428, 2.532, 11.721], [-9.138, 3.166, 11.721], [-5.848, 3.799, 11.721], [-2.559, 4.432, 11.721], [-15.108, -1.266, 11.721], [-11.818, -0.633, 11.721], [-8.529, 0.0, 11.721], [-5.239, 0.633, 11.721], [-1.949, 1.266, 11.721], [-0.609, 3.166, 11.745], [-13.768, 0.633, 11.745], [-10.478, 1.266, 11.745], [-7.189, 1.899, 11.745], [-3.899, 2.532, 11.745], [0.0, 0.0, 11.745], [-13.159, -2.532, 11.745], [-9.869, -1.899, 11.745], [-6.579, -1.266, 11.745], [-3.29, -0.633, 11.745], [-1.218, 6.331, 11.745], [-14.377, 3.799, 11.745], [-11.087, 4.432, 11.745], [-7.798, 5.065, 11.745], [-4.508, 5.698, 11.745], [0.0, 0.0, 9.386], [-13.159, -2.532, 9.386], [-9.869, -1.899, 9.386], [-6.579, -1.266, 9.386], [-3.29, -0.633, 9.386], [-1.218, 6.331, 9.386], [-14.377, 3.799, 9.386], [-11.087, 4.432, 9.386], [-7.798, 5.065, 9.386], [-4.508, 5.698, 9.386], [-0.609, 3.166, 9.386], [-13.768, 0.633, 9.386], [-10.478, 1.266, 9.386], [-7.189, 1.899, 9.386], [-3.899, 2.532, 9.386], [-2.559, 4.432, 9.339], [-15.717, 1.899, 9.339], [-12.428, 2.532, 9.339], [-9.138, 3.166, 9.339], [-5.848, 3.799, 9.339], [-1.949, 1.266, 9.339], [-15.108, -1.266, 9.339], [-11.818, -0.633, 9.339], [-8.529, 0.0, 9.339], [-5.239, 0.633, 9.339], [-3.168, 7.597, 9.339], [-16.327, 5.065, 9.339], [-13.037, 5.698, 9.339], [-9.747, 6.331, 9.339], [-6.458, 6.964, 9.339], [-1.949, 1.266, 7.073], [-15.108, -1.266, 7.073], [-11.818, -0.633, 7.073], [-8.529, 0.0, 7.073], [-5.239, 0.633, 7.073], [-3.168, 7.597, 7.073], [-16.327, 5.065, 7.073], [-13.037, 5.698, 7.073], [-9.747, 6.331, 7.073], [-6.458, 6.964, 7.073], [-2.559, 4.432, 7.073], [-15.717, 1.899, 7.073], [-12.428, 2.532, 7.073], [-9.138, 3.166, 7.073], [-5.848, 3.799, 7.073], [-4.508, 5.698, 7.0], [-1.218, 6.331, 7.0], [-14.377, 3.799, 7.0], [-11.087, 4.432, 7.0], [-7.798, 5.065, 7.0], [-3.899, 2.532, 7.0], [-0.609, 3.166, 7.0], [-13.768, 0.633, 7.0], [-10.478, 1.266, 7.0], [-7.189, 1.899, 7.0], [-5.117, 8.863, 7.0], [-1.828, 9.496, 7.0], [-14.986, 6.964, 7.0], [-11.697, 7.597, 7.0], [-8.407, 8.23, 7.0]]}, "structure_after_dft": {"cell_A": [[-1.828, 9.496, 0.0], [-16.448, -3.165, 0.0], [0.0, 0.0, 27.1]], "symbols": ["Sn", "S", "S", "Sn", "S", "S", "Sn", "S", "S", "Sn", "S", "S", "Sn", "S", "S", "Sn", "S", "S", "Sn", "S", "S", "Sn", "S", "S", "Sn", "S", "S", "Sn", "S", "S", "Sn", "S", "S", "Sn", "S", "S", "Sn", "S", "S", "Sn", "S", "S", "Zr", "Zr", "Zr", "Zr", "Zr", "Zr", "Zr", "Zr", "Zr", "Zr", "Zr", "Zr", "Zr", "Zr", "Zr", "C", "C", "C", "C", "C", "C", "C", "C", "C", "C", "C", "C", "C", "C", "C", "Zr", "Zr", "Zr", "Zr", "Zr", "Zr", "Zr", "Zr", "Zr", "Zr", "Zr", "Zr", "Zr", "Zr", "Zr", "C", "C", "C", "C", "C", "C", "C", "C", "C", "C", "C", "C", "C", "C", "C", "Zr", "Zr", "Zr", "Zr", "Zr", "Zr", "Zr", "Zr", "Zr", "Zr", "Zr", "Zr", "Zr", "Zr", "Zr", "C", "C", "C", "C", "C", "C", "C", "C", "C", "C", "C", "C", "C", "C", "C", "Zr", "Zr", "Zr", "Zr", "Zr", "Zr", "Zr", "Zr", "Zr", "Zr", "Zr", "Zr", "Zr", "Zr", "Zr", "C", "C", "C", "C", "C", "C", "C", "C", "C", "C", "C", "C", "C", "C", "C"], "positions_A": [[-27.701, 3.547, 18.439], [-27.714, 5.682, 19.88], [-25.806, 4.729, 16.884], [-29.567, 6.626, 18.381], [-29.606, 8.784, 19.819], [-27.87, 7.779, 16.88], [-24.073, 3.67, 18.398], [-24.102, 5.772, 19.886], [-22.212, 4.836, 16.896], [-25.94, 6.784, 18.418], [-26.007, 8.925, 19.846], [-24.314, 7.934, 16.883], [-27.786, 9.899, 18.361], [-27.728, 12.019, 19.843], [-25.996, 11.08, 16.886], [-20.414, 3.636, 18.353], [-20.445, 5.67, 19.868], [-18.414, 4.271, 16.659], [-22.25, 6.818, 18.494], [-22.371, 8.96, 19.89], [-20.874, 8.018, 16.778], [-24.152, 9.986, 18.36], [-24.121, 12.091, 19.825], [-22.403, 11.097, 16.865], [-16.744, 3.494, 18.35], [-16.701, 5.537, 19.835], [-14.815, 4.425, 16.833], [-18.575, 6.698, 18.272], [-18.589, 8.84, 19.849], [-16.284, 7.625, 16.652], [-20.449, 9.878, 18.412], [-20.441, 11.992, 19.806], [-18.631, 10.691, 16.828], [-13.118, 3.452, 18.366], [-13.081, 5.58, 19.837], [-11.282, 4.585, 16.884], [-14.91, 6.608, 18.446], [-14.9, 8.752, 19.857], [-12.886, 7.698, 16.852], [-16.766, 9.747, 18.346], [-16.79, 11.885, 19.779], [-14.982, 10.79, 16.866], [-14.389, 3.822, 14.13], [-11.092, 4.438, 14.13], [-7.796, 5.046, 14.132], [-4.509, 5.663, 14.141], [-1.226, 6.339, 14.158], [-13.748, 0.665, 14.137], [-10.449, 1.282, 14.138], [-7.155, 1.89, 14.151], [-3.871, 2.509, 14.156], [-0.601, 3.187, 14.121], [-13.175, -2.514, 14.158], [-9.897, -1.895, 14.143], [-6.607, -1.288, 14.137], [-3.307, -0.668, 14.125], [-0.011, 0.003, 14.114], [-15.153, -1.217, 14.047], [-11.829, -0.596, 14.065], [-8.526, -0.004, 14.073], [-5.225, 0.599, 14.065], [-1.911, 1.243, 14.04], [-16.334, 5.084, 14.052], [-13.051, 5.727, 14.07], [-9.759, 6.324, 14.075], [-6.472, 6.923, 14.069], [-3.219, 7.591, 14.052], [-15.694, 1.94, 14.06], [-12.415, 2.568, 14.071], [-9.127, 3.166, 14.077], [-5.836, 3.767, 14.07], [-2.55, 4.424, 14.062], [-16.327, 5.065, 11.784], [-13.037, 5.698, 11.784], [-9.747, 6.331, 11.784], [-6.458, 6.964, 11.784], [-3.168, 7.597, 11.784], [-15.717, 1.899, 11.784], [-12.428, 2.532, 11.784], [-9.138, 3.166, 11.784], [-5.848, 3.799, 11.784], [-2.559, 4.432, 11.784], [-15.108, -1.266, 11.784], [-11.818, -0.633, 11.784], [-8.529, 0.0, 11.784], [-5.239, 0.633, 11.784], [-1.949, 1.266, 11.784], [-0.609, 3.166, 11.784], [-13.768, 0.633, 11.784], [-10.478, 1.266, 11.784], [-7.189, 1.899, 11.784], [-3.899, 2.532, 11.784], [0.0, 0.0, 11.784], [-13.159, -2.532, 11.784], [-9.869, -1.899, 11.784], [-6.579, -1.266, 11.784], [-3.29, -0.633, 11.784], [-1.218, 6.331, 11.784], [-14.377, 3.799, 11.784], [-11.087, 4.432, 11.784], [-7.798, 5.065, 11.784], [-4.508, 5.698, 11.784], [0.0, 0.0, 9.438], [-13.159, -2.532, 9.438], [-9.869, -1.899, 9.438], [-6.579, -1.266, 9.438], [-3.29, -0.633, 9.438], [-1.218, 6.331, 9.438], [-14.377, 3.799, 9.438], [-11.087, 4.432, 9.438], [-7.798, 5.065, 9.438], [-4.508, 5.698, 9.438], [-0.609, 3.166, 9.438], [-13.768, 0.633, 9.438], [-10.478, 1.266, 9.438], [-7.189, 1.899, 9.438], [-3.899, 2.532, 9.438], [-2.559, 4.432, 9.39], [-15.717, 1.899, 9.39], [-12.428, 2.532, 9.39], [-9.138, 3.166, 9.39], [-5.848, 3.799, 9.39], [-1.949, 1.266, 9.39], [-15.108, -1.266, 9.39], [-11.818, -0.633, 9.39], [-8.529, 0.0, 9.39], [-5.239, 0.633, 9.39], [-3.168, 7.597, 9.39], [-16.327, 5.065, 9.39], [-13.037, 5.698, 9.39], [-9.747, 6.331, 9.39], [-6.458, 6.964, 9.39], [-1.949, 1.266, 7.128], [-15.108, -1.266, 7.128], [-11.818, -0.633, 7.128], [-8.529, 0.0, 7.128], [-5.239, 0.633, 7.128], [-3.168, 7.597, 7.128], [-16.327, 5.065, 7.128], [-13.037, 5.698, 7.128], [-9.747, 6.331, 7.128], [-6.458, 6.964, 7.128], [-2.559, 4.432, 7.128], [-15.717, 1.899, 7.128], [-12.428, 2.532, 7.128], [-9.138, 3.166, 7.128], [-5.848, 3.799, 7.128], [-4.508, 5.698, 7.072], [-1.218, 6.331, 7.072], [-14.377, 3.799, 7.072], [-11.087, 4.432, 7.072], [-7.798, 5.065, 7.072], [-3.899, 2.532, 7.072], [-0.609, 3.166, 7.072], [-13.768, 0.633, 7.072], [-10.478, 1.266, 7.072], [-7.189, 1.899, 7.072], [-5.117, 8.863, 7.072], [-1.828, 9.496, 7.072], [-14.986, 6.964, 7.072], [-11.697, 7.597, 7.072], [-8.407, 8.23, 7.072]]}}, {"contact_thickness": "5 planes", "contact_strains": [0.0074, -0.0307], "area_A2": 161.99, "weight": 0.5, "values": {"electron_barrier_eV": 0.232, "hole_barrier_eV": 2.231, "work_function_of_slab_underside_eV": 4.026, "vacuum_level_change_on_adding_sheet_eV": 1.125, "rigid_work_of_separation_J_per_m2": 1.014, "spacing_between_outer_planes_A": 2.731}, "largest_force_eV_per_A": 0.04, "structure_from_learned_potential": {"cell_A": [[-1.828, 9.496, 0.0], [-16.448, -3.165, 0.0], [0.0, 0.0, 29.477]], "symbols": ["Sn", "S", "S", "Sn", "S", "S", "Sn", "S", "S", "Sn", "S", "S", "Sn", "S", "S", "Sn", "S", "S", "Sn", "S", "S", "Sn", "S", "S", "Sn", "S", "S", "Sn", "S", "S", "Sn", "S", "S", "Sn", "S", "S", "Sn", "S", "S", "Sn", "S", "S", "Zr", "Zr", "Zr", "Zr", "Zr", "Zr", "Zr", "Zr", "Zr", "Zr", "Zr", "Zr", "Zr", "Zr", "Zr", "C", "C", "C", "C", "C", "C", "C", "C", "C", "C", "C", "C", "C", "C", "C", "Zr", "Zr", "Zr", "Zr", "Zr", "Zr", "Zr", "Zr", "Zr", "Zr", "Zr", "Zr", "Zr", "Zr", "Zr", "C", "C", "C", "C", "C", "C", "C", "C", "C", "C", "C", "C", "C", "C", "C", "Zr", "Zr", "Zr", "Zr", "Zr", "Zr", "Zr", "Zr", "Zr", "Zr", "Zr", "Zr", "Zr", "Zr", "Zr", "C", "C", "C", "C", "C", "C", "C", "C", "C", "C", "C", "C", "C", "C", "C", "Zr", "Zr", "Zr", "Zr", "Zr", "Zr", "Zr", "Zr", "Zr", "Zr", "Zr", "Zr", "Zr", "Zr", "Zr", "C", "C", "C", "C", "C", "C", "C", "C", "C", "C", "C", "C", "C", "C", "C", "Zr", "Zr", "Zr", "Zr", "Zr", "Zr", "Zr", "Zr", "Zr", "Zr", "Zr", "Zr", "Zr", "Zr", "Zr", "C", "C", "C", "C", "C", "C", "C", "C", "C", "C", "C", "C", "C", "C", "C"], "positions_A": [[-27.744, 3.455, 20.804], [-27.726, 5.574, 22.245], [-25.834, 4.636, 19.275], [-29.582, 6.567, 20.792], [-29.597, 8.703, 22.226], [-27.843, 7.687, 19.266], [-24.09, 3.542, 20.811], [-24.134, 5.616, 22.338], [-22.165, 4.669, 19.407], [-25.913, 6.68, 20.806], [-26.012, 8.795, 22.253], [-24.127, 7.808, 19.364], [-27.786, 9.812, 20.749], [-27.76, 11.921, 22.231], [-25.942, 10.963, 19.293], [-20.423, 3.474, 20.929], [-20.42, 5.531, 22.477], [-18.54, 4.477, 19.45], [-22.239, 6.66, 21.014], [-22.347, 8.797, 22.41], [-20.447, 7.672, 19.536], [-24.122, 9.856, 20.85], [-24.157, 11.954, 22.319], [-22.289, 10.901, 19.4], [-16.775, 3.379, 20.92], [-16.689, 5.455, 22.428], [-14.924, 4.377, 19.331], [-18.576, 6.566, 21.065], [-18.574, 8.698, 22.47], [-16.796, 7.512, 19.457], [-20.439, 9.757, 21.0], [-20.437, 11.876, 22.408], [-18.67, 10.685, 19.421], [-13.148, 3.378, 20.81], [-13.069, 5.491, 22.281], [-11.316, 4.5, 19.269], [-14.935, 6.536, 20.915], [-14.887, 8.665, 22.328], [-13.086, 7.607, 19.294], [-16.791, 9.68, 20.926], [-16.757, 11.822, 22.331], [-15.066, 10.675, 19.322], [-14.387, 3.815, 16.45], [-11.089, 4.433, 16.456], [-7.795, 5.048, 16.459], [-4.507, 5.679, 16.434], [-1.226, 6.336, 16.415], [-13.754, 0.654, 16.451], [-10.46, 1.273, 16.447], [-7.173, 1.887, 16.433], [-3.888, 2.522, 16.405], [-0.6, 3.179, 16.433], [-13.162, -2.52, 16.404], [-9.882, -1.899, 16.427], [-6.594, -1.286, 16.445], [-3.296, -0.654, 16.439], [0.0, 0.003, 16.412], [-15.106, -1.233, 16.384], [-11.819, -0.606, 16.383], [-8.52, -0.01, 16.384], [-5.22, 0.599, 16.383], [-1.936, 1.261, 16.387], [-16.342, 5.087, 16.384], [-13.045, 5.705, 16.384], [-9.757, 6.31, 16.393], [-6.473, 6.93, 16.391], [-3.191, 7.587, 16.384], [-15.701, 1.926, 16.386], [-12.417, 2.552, 16.396], [-9.13, 3.163, 16.391], [-5.84, 3.777, 16.382], [-2.541, 4.429, 16.381], [-16.327, 5.065, 14.09], [-13.037, 5.698, 14.09], [-9.747, 6.331, 14.09], [-6.458, 6.964, 14.09], [-3.168, 7.597, 14.09], [-15.717, 1.899, 14.09], [-12.428, 2.532, 14.09], [-9.138, 3.166, 14.09], [-5.848, 3.799, 14.09], [-2.559, 4.432, 14.09], [-15.108, -1.266, 14.09], [-11.818, -0.633, 14.09], [-8.529, 0.0, 14.09], [-5.239, 0.633, 14.09], [-1.949, 1.266, 14.09], [-0.609, 3.166, 14.118], [-13.768, 0.633, 14.118], [-10.478, 1.266, 14.118], [-7.189, 1.899, 14.118], [-3.899, 2.532, 14.118], [0.0, 0.0, 14.118], [-13.159, -2.532, 14.118], [-9.869, -1.899, 14.118], [-6.579, -1.266, 14.118], [-3.29, -0.633, 14.118], [-1.218, 6.331, 14.118], [-14.377, 3.799, 14.118], [-11.087, 4.432, 14.118], [-7.798, 5.065, 14.118], [-4.508, 5.698, 14.118], [0.0, 0.0, 11.734], [-13.159, -2.532, 11.734], [-9.869, -1.899, 11.734], [-6.579, -1.266, 11.734], [-3.29, -0.633, 11.734], [-1.218, 6.331, 11.734], [-14.377, 3.799, 11.734], [-11.087, 4.432, 11.734], [-7.798, 5.065, 11.734], [-4.508, 5.698, 11.734], [-0.609, 3.166, 11.734], [-13.768, 0.633, 11.734], [-10.478, 1.266, 11.734], [-7.189, 1.899, 11.734], [-3.899, 2.532, 11.734], [-2.559, 4.432, 11.721], [-15.717, 1.899, 11.721], [-12.428, 2.532, 11.721], [-9.138, 3.166, 11.721], [-5.848, 3.799, 11.721], [-1.949, 1.266, 11.721], [-15.108, -1.266, 11.721], [-11.818, -0.633, 11.721], [-8.529, 0.0, 11.721], [-5.239, 0.633, 11.721], [-3.168, 7.597, 11.721], [-16.327, 5.065, 11.721], [-13.037, 5.698, 11.721], [-9.747, 6.331, 11.721], [-6.458, 6.964, 11.721], [-1.949, 1.266, 9.391], [-15.108, -1.266, 9.391], [-11.818, -0.633, 9.391], [-8.529, 0.0, 9.391], [-5.239, 0.633, 9.391], [-3.168, 7.597, 9.391], [-16.327, 5.065, 9.391], [-13.037, 5.698, 9.391], [-9.747, 6.331, 9.391], [-6.458, 6.964, 9.391], [-2.559, 4.432, 9.391], [-15.717, 1.899, 9.391], [-12.428, 2.532, 9.391], [-9.138, 3.166, 9.391], [-5.848, 3.799, 9.391], [-4.508, 5.698, 9.352], [-1.218, 6.331, 9.352], [-14.377, 3.799, 9.352], [-11.087, 4.432, 9.352], [-7.798, 5.065, 9.352], [-3.899, 2.532, 9.352], [-0.609, 3.166, 9.352], [-13.768, 0.633, 9.352], [-10.478, 1.266, 9.352], [-7.189, 1.899, 9.352], [-5.117, 8.863, 9.352], [-1.828, 9.496, 9.352], [-14.986, 6.964, 9.352], [-11.697, 7.597, 9.352], [-8.407, 8.23, 9.352], [-3.899, 2.532, 7.08], [-0.609, 3.166, 7.08], [-13.768, 0.633, 7.08], [-10.478, 1.266, 7.08], [-7.189, 1.899, 7.08], [-3.29, -0.633, 7.08], [0.0, 0.0, 7.08], [-13.159, -2.532, 7.08], [-9.869, -1.899, 7.08], [-6.579, -1.266, 7.08], [-4.508, 5.698, 7.08], [-1.218, 6.331, 7.08], [-14.377, 3.799, 7.08], [-11.087, 4.432, 7.08], [-7.798, 5.065, 7.08], [-6.458, 6.964, 7.0], [-3.168, 7.597, 7.0], [-16.327, 5.065, 7.0], [-13.037, 5.698, 7.0], [-9.747, 6.331, 7.0], [-5.848, 3.799, 7.0], [-2.559, 4.432, 7.0], [-15.717, 1.899, 7.0], [-12.428, 2.532, 7.0], [-9.138, 3.166, 7.0], [-5.239, 0.633, 7.0], [-1.949, 1.266, 7.0], [-15.108, -1.266, 7.0], [-11.818, -0.633, 7.0], [-8.529, 0.0, 7.0]]}, "structure_after_dft": {"cell_A": [[-1.828, 9.496, 0.0], [-16.448, -3.165, 0.0], [0.0, 0.0, 29.477]], "symbols": ["Sn", "S", "S", "Sn", "S", "S", "Sn", "S", "S", "Sn", "S", "S", "Sn", "S", "S", "Sn", "S", "S", "Sn", "S", "S", "Sn", "S", "S", "Sn", "S", "S", "Sn", "S", "S", "Sn", "S", "S", "Sn", "S", "S", "Sn", "S", "S", "Sn", "S", "S", "Zr", "Zr", "Zr", "Zr", "Zr", "Zr", "Zr", "Zr", "Zr", "Zr", "Zr", "Zr", "Zr", "Zr", "Zr", "C", "C", "C", "C", "C", "C", "C", "C", "C", "C", "C", "C", "C", "C", "C", "Zr", "Zr", "Zr", "Zr", "Zr", "Zr", "Zr", "Zr", "Zr", "Zr", "Zr", "Zr", "Zr", "Zr", "Zr", "C", "C", "C", "C", "C", "C", "C", "C", "C", "C", "C", "C", "C", "C", "C", "Zr", "Zr", "Zr", "Zr", "Zr", "Zr", "Zr", "Zr", "Zr", "Zr", "Zr", "Zr", "Zr", "Zr", "Zr", "C", "C", "C", "C", "C", "C", "C", "C", "C", "C", "C", "C", "C", "C", "C", "Zr", "Zr", "Zr", "Zr", "Zr", "Zr", "Zr", "Zr", "Zr", "Zr", "Zr", "Zr", "Zr", "Zr", "Zr", "C", "C", "C", "C", "C", "C", "C", "C", "C", "C", "C", "C", "C", "C", "C", "Zr", "Zr", "Zr", "Zr", "Zr", "Zr", "Zr", "Zr", "Zr", "Zr", "Zr", "Zr", "Zr", "Zr", "Zr", "C", "C", "C", "C", "C", "C", "C", "C", "C", "C", "C", "C", "C", "C", "C"], "positions_A": [[-27.698, 3.545, 20.8], [-27.71, 5.679, 22.245], [-25.801, 4.726, 19.246], [-29.565, 6.624, 20.746], [-29.603, 8.785, 22.183], [-27.869, 7.777, 19.243], [-24.07, 3.668, 20.759], [-24.096, 5.77, 22.246], [-22.208, 4.83, 19.256], [-25.938, 6.782, 20.782], [-26.004, 8.925, 22.21], [-24.312, 7.932, 19.248], [-27.784, 9.897, 20.725], [-27.725, 12.018, 22.205], [-25.993, 11.076, 19.25], [-20.409, 3.632, 20.717], [-20.438, 5.67, 22.227], [-18.411, 4.27, 19.026], [-22.247, 6.816, 20.847], [-22.365, 8.956, 22.251], [-20.872, 8.015, 19.126], [-24.15, 9.984, 20.726], [-24.12, 12.089, 22.188], [-22.402, 11.092, 19.228], [-16.74, 3.488, 20.713], [-16.703, 5.538, 22.191], [-14.813, 4.422, 19.196], [-18.572, 6.694, 20.635], [-18.586, 8.838, 22.213], [-16.285, 7.625, 19.015], [-20.447, 9.874, 20.769], [-20.436, 11.988, 22.169], [-18.627, 10.69, 19.189], [-13.114, 3.449, 20.728], [-13.082, 5.579, 22.197], [-11.278, 4.582, 19.247], [-14.908, 6.606, 20.801], [-14.897, 8.746, 22.219], [-12.883, 7.696, 19.214], [-16.762, 9.744, 20.712], [-16.785, 11.886, 22.144], [-14.979, 10.789, 19.228], [-14.39, 3.821, 16.49], [-11.092, 4.438, 16.49], [-7.796, 5.046, 16.493], [-4.509, 5.663, 16.502], [-1.226, 6.338, 16.52], [-13.747, 0.665, 16.5], [-10.449, 1.282, 16.501], [-7.155, 1.89, 16.512], [-3.871, 2.509, 16.521], [-0.6, 3.186, 16.482], [-13.174, -2.515, 16.518], [-9.897, -1.895, 16.503], [-6.607, -1.288, 16.498], [-3.307, -0.668, 16.488], [-0.011, 0.002, 16.476], [-15.153, -1.217, 16.41], [-11.828, -0.597, 16.428], [-8.527, -0.006, 16.436], [-5.226, 0.596, 16.428], [-1.908, 1.241, 16.401], [-16.332, 5.083, 16.416], [-13.051, 5.726, 16.434], [-9.759, 6.322, 16.44], [-6.472, 6.92, 16.431], [-3.219, 7.591, 16.414], [-15.693, 1.94, 16.422], [-12.416, 2.567, 16.434], [-9.126, 3.164, 16.441], [-5.835, 3.765, 16.433], [-2.55, 4.424, 16.425], [-16.327, 5.065, 14.148], [-13.037, 5.698, 14.148], [-9.747, 6.331, 14.148], [-6.458, 6.964, 14.148], [-3.168, 7.597, 14.148], [-15.717, 1.899, 14.148], [-12.428, 2.532, 14.148], [-9.138, 3.166, 14.148], [-5.848, 3.799, 14.148], [-2.559, 4.432, 14.148], [-15.108, -1.266, 14.148], [-11.818, -0.633, 14.148], [-8.529, 0.0, 14.148], [-5.239, 0.633, 14.148], [-1.949, 1.266, 14.148], [-0.609, 3.166, 14.151], [-13.768, 0.633, 14.151], [-10.478, 1.266, 14.151], [-7.189, 1.899, 14.151], [-3.899, 2.532, 14.151], [0.0, 0.0, 14.151], [-13.159, -2.532, 14.151], [-9.869, -1.899, 14.151], [-6.579, -1.266, 14.151], [-3.29, -0.633, 14.151], [-1.218, 6.331, 14.151], [-14.377, 3.799, 14.151], [-11.087, 4.432, 14.151], [-7.798, 5.065, 14.151], [-4.508, 5.698, 14.151], [0.0, 0.0, 11.791], [-13.159, -2.532, 11.791], [-9.869, -1.899, 11.791], [-6.579, -1.266, 11.791], [-3.29, -0.633, 11.791], [-1.218, 6.331, 11.791], [-14.377, 3.799, 11.791], [-11.087, 4.432, 11.791], [-7.798, 5.065, 11.791], [-4.508, 5.698, 11.791], [-0.609, 3.166, 11.791], [-13.768, 0.633, 11.791], [-10.478, 1.266, 11.791], [-7.189, 1.899, 11.791], [-3.899, 2.532, 11.791], [-2.559, 4.432, 11.763], [-15.717, 1.899, 11.763], [-12.428, 2.532, 11.763], [-9.138, 3.166, 11.763], [-5.848, 3.799, 11.763], [-1.949, 1.266, 11.763], [-15.108, -1.266, 11.763], [-11.818, -0.633, 11.763], [-8.529, 0.0, 11.763], [-5.239, 0.633, 11.763], [-3.168, 7.597, 11.763], [-16.327, 5.065, 11.763], [-13.037, 5.698, 11.763], [-9.747, 6.331, 11.763], [-6.458, 6.964, 11.763], [-1.949, 1.266, 9.433], [-15.108, -1.266, 9.433], [-11.818, -0.633, 9.433], [-8.529, 0.0, 9.433], [-5.239, 0.633, 9.433], [-3.168, 7.597, 9.433], [-16.327, 5.065, 9.433], [-13.037, 5.698, 9.433], [-9.747, 6.331, 9.433], [-6.458, 6.964, 9.433], [-2.559, 4.432, 9.433], [-15.717, 1.899, 9.433], [-12.428, 2.532, 9.433], [-9.138, 3.166, 9.433], [-5.848, 3.799, 9.433], [-4.508, 5.698, 9.389], [-1.218, 6.331, 9.389], [-14.377, 3.799, 9.389], [-11.087, 4.432, 9.389], [-7.798, 5.065, 9.389], [-3.899, 2.532, 9.389], [-0.609, 3.166, 9.389], [-13.768, 0.633, 9.389], [-10.478, 1.266, 9.389], [-7.189, 1.899, 9.389], [-5.117, 8.863, 9.389], [-1.828, 9.496, 9.389], [-14.986, 6.964, 9.389], [-11.697, 7.597, 9.389], [-8.407, 8.23, 9.389], [-3.899, 2.532, 7.128], [-0.609, 3.166, 7.128], [-13.768, 0.633, 7.128], [-10.478, 1.266, 7.128], [-7.189, 1.899, 7.128], [-3.29, -0.633, 7.128], [0.0, 0.0, 7.128], [-13.159, -2.532, 7.128], [-9.869, -1.899, 7.128], [-6.579, -1.266, 7.128], [-4.508, 5.698, 7.128], [-1.218, 6.331, 7.128], [-14.377, 3.799, 7.128], [-11.087, 4.432, 7.128], [-7.798, 5.065, 7.128], [-6.458, 6.964, 7.069], [-3.168, 7.597, 7.069], [-16.327, 5.065, 7.069], [-13.037, 5.698, 7.069], [-9.747, 6.331, 7.069], [-5.848, 3.799, 7.069], [-2.559, 4.432, 7.069], [-15.717, 1.899, 7.069], [-12.428, 2.532, 7.069], [-9.138, 3.166, 7.069], [-5.239, 0.633, 7.069], [-1.949, 1.266, 7.069], [-15.108, -1.266, 7.069], [-11.818, -0.633, 7.069], [-8.529, 0.0, 7.069]]}}], "notes_on_the_results": {"notes": ["in the slab's own method the sheet's conduction edge lies at −0.03 eV from the Fermi level, so with 0.1 eV of smearing electrons enter that band and hold the Fermi level there; the electron barrier uses HSE06's edge with its spin–orbit shift, which lies at +0.23 eV from that one", "a bond in the sheet has changed by over 10%, so the barriers only say where the free sheet's edges would lie"]}, "run_times": ["starting structure from the learned potential PET-MAD, 2 runs (162 to 192 atoms): 85 to 95 s each on 16 vCPUs (AMD EPYC).", "r²SCAN+rVV10 relaxation in our DFT code, 2 runs (162 to 192 atoms): 2,758 to 3,154 s each on 60 vCPUs (Intel Xeon).", "r²SCAN+rVV10 single point in our DFT code, 2 runs (162 to 192 atoms): 166 to 257 s each on 60 vCPUs (AMD EPYC).", "r²SCAN+rVV10 single points on the whole and its two parts in our DFT code, 2 runs (162 to 192 atoms): 520 to 653 s each on 60 vCPUs (Intel Xeon).", "single point in r²SCAN+rVV10, in our DFT code (120 atoms): 81 s on 16 vCPUs (AMD EPYC).", "single point in r²SCAN+rVV10, in our DFT code (150 atoms): 98 s on 32 vCPUs (AMD EPYC)."]}